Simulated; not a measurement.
{"material": "amorphous SiO₂/largely crystalline HfO₂ with an oxide layer of Pr", "family": "dipole layers between amorphous silica and largely crystalline hafnia", "design": {"dopant": "Pr", "codopant": null, "share": 50}, "added_cations_1e14_per_cm2": {"Pr": 7.26}, "method": "Learned potentials made this structure. NEP89 quenched the two films, and PET-MAD relaxed them, and then, with every mass set to 25 u, melted the middle of the stack at 5000 K, held it at 3200 K for 4.5 ps, cooled it to 1400 K in 9 ps and then to 100 K, and relaxed it. r²SCAN in our DFT code at 500 eV (PAW, Γ point, dipole correction) then relaxed it for up to 12 steps, towards 0.12 eV/Å. Atoms tagged 0 stayed where the potentials put them, and those tagged 2 moved as one body. The undoped stacks' and crystalline oxides' values were calculated beforehand in our DFT code, with the same PAW files. A threshold shift is the vacuum step of a blank, which is the same stack with a layer of HfO₂, less this stack's. The learned potential is poor for open 4f shells, so it melted La in place of Pr, and only the DFT relaxation tells the two apart. There Pr is trivalent, with its 4f electrons held in the core, so their levels are left out of the gap.", "check_against_measurements": "This method missed its check: for six elements, differences between mean shifts were 0.32 V off, where 0.25 was allowed and predicting no change gives 0.44. That supports a large change's direction, and not its size. The other quantities are unchecked. No measured shift was compared for Pr.", "limits": "There is no silicon channel, gate metal or fixed charge, and the layer was put at the interface by hand. The potentials have no explicit long-range electrostatics. PET-MAD's energies favour large dipoles more than r²SCAN's do, so it probably exaggerates differences between layers. The slab's free faces can set its gap. The melt's height is fixed by an assumed volume for each oxide, which the added thickness mostly repeats.", "note": "This is one small glass. Its step scatters from glass to glass by 0.6 to 1.2 V, depending on the layer, so only the mean of many is a prediction. A state's shares are as our DFT code divides it among the atoms, and another division would give other shares.", "caution": "Some of these results are doubtful; see the notes after them.", "zero_of_the_shifts": "The blank only adds HfO₂ to HfO₂, which should shift nothing, yet its vacuum step lies 0.26 ± 0.05 V from that of the stack with no layer, for an unknown cause. So the zero of these shifts is unsure by about that much, and those from the blank were mostly more negative than the measured ones.", "threshold_shift_of_all_cells_V": {"mean": -0.682, "standard_error": 0.071, "cells": 128, "mean_from_the_stack_with_no_layer": -0.417}, "r2SCAN": {"vacuum_step_hafnia_less_silica_eV": -1.169, "slab_gap_eV": 4.057, "highest_filled_state_shares": {"O": 0.95, "Si": 0.01, "Hf": 0.0, "Pr": 0.04}, "lowest_empty_state_shares": {"O": 0.51, "Si": 0.03, "Hf": 0.04, "Pr": 0.42}, "threshold_shift_V": -0.401, "largest_force_left_eV_per_angstrom": 0.037, "dopants": {"Pr": {"effective_coordination_number": 4.98, "oxygen_bond_angstrom": 2.391, "share_of_its_oxygens_on_Si": 0.42, "share_of_its_oxygens_on_Hf": 0.5}}, "Si_O_Si_bridges": 42, "oxygens_on_one_Si": 12, "O_O_bonds": 0}, "structure_from_the_learned_potentials": {"cell_angstrom": [10.5, 10.5, 29.0], "elements": "O Si Si O O Si Si O O Si O O O O O O Si Si O O O O O Si O O O O O Si O O Si Si Si O O O O O Si O Si O O Si O Si O O O O O O Si Si Si O Si O Si O O O O O Si Si Si O O O O O O O Hf O O Hf Hf O Hf O Hf O O Hf O O O Hf O O Hf O Hf O O Hf O O O O Hf O O O Hf Hf O O O Hf O Hf O Hf O O O Hf O Hf O Hf O O O Hf O O Hf O O Hf O Hf O O O Hf O O O Pr O Pr O O Pr Pr Pr Pr O Pr O O O O O O Pr O", "tags": "01110110100100100000110011110000010110001101001101000110001101001101100012212112121121211212222111121122221221122221211121122112121112212211212211111111111111111111", "positions_angstrom": [[3.617, 1.126, 7.136], [0.714, 1.796, 13.08], [8.446, 1.247, 11.786], [8.459, 1.238, 10.15], [2.63, 7.328, 5.31], [6.383, 4.358, 16.57], [3.088, 2.731, 11.115], [6.095, 4.151, 5.546], [7.14, 7.02, 12.843], [1.507, 3.139, 5.932], [9.418, 0.23, 5.763], [9.735, 8.251, 10.167], [2.141, 4.634, 5.693], [0.182, 6.115, 5.755], [6.166, 2.952, 9.913], [10.441, 2.784, 5.6], [6.279, 2.517, 5.737], [1.749, 6.162, 6.086], [7.219, 9.412, 6.615], [8.988, 1.961, 7.686], [1.022, 9.234, 11.796], [4.992, 4.052, 15.811], [2.459, 2.173, 5.036], [8.832, 9.543, 6.716], [3.684, 4.444, 18.348], [1.781, 8.338, 9.628], [6.038, 6.379, 10.333], [0.46, 6.015, 10.764], [9.32, 8.074, 6.32], [2.61, 7.685, 8.405], [4.846, 8.746, 6.076], [6.202, 2.205, 7.336], [6.778, 5.261, 6.537], [7.007, 6.05, 11.574], [9.443, 6.507, 6.691], [0.314, 0.3, 9.778], [7.143, 2.116, 12.218], [1.699, 2.822, 7.527], [9.465, 6.393, 8.323], [7.808, 2.2, 5.285], [0.871, 9.165, 13.395], [4.315, 8.166, 10.96], [3.26, 8.761, 5.853], [8.503, 5.912, 10.878], [5.09, 1.649, 5.02], [9.194, 1.832, 6.061], [2.952, 1.819, 9.733], [0.534, 9.231, 10.257], [9.324, 9.931, 8.214], [6.479, 4.561, 12.053], [3.969, 6.852, 8.719], [2.619, 8.9, 7.33], [6.53, 4.688, 8.037], [9.824, 2.062, 12.245], [6.049, 3.083, 11.516], [3.077, 2.262, 8.163], [6.088, 8.315, 6.982], [6.265, 6.781, 6.492], [9.689, 6.618, 9.955], [2.002, 2.069, 12.162], [3.602, 1.123, 5.505], [4.552, 2.56, 11.9], [8.343, 5.433, 6.192], [1.749, 6.509, 7.693], [8.36, 10.347, 12.526], [10.054, 8.402, 13.956], [5.746, 3.326, 8.414], [9.433, 0.859, 8.929], [5.113, 7.558, 9.74], [5.972, 8.356, 8.615], [3.092, 10.142, 5.002], [4.138, 3.494, 8.263], [1.3, 9.67, 20.337], [0.212, 7.917, 21.974], [0.26, 9.668, 23.929], [5.483, 9.937, 15.262], [1.626, 9.666, 22.454], [7.188, 5.756, 16.476], [6.63, 2.605, 20.238], [6.875, 2.659, 22.472], [10.384, 7.854, 19.891], [5.464, 0.914, 21.984], [7.877, 2.615, 18.57], [2.158, 9.711, 16.584], [9.467, 4.41, 23.564], [0.615, 2.795, 14.347], [8.319, 9.664, 23.994], [10.396, 4.411, 19.839], [2.45, 6.478, 16.521], [7.986, 4.409, 22.186], [3.848, 8.041, 18.198], [6.875, 6.16, 22.472], [3.062, 9.664, 23.988], [8.321, 6.164, 23.994], [1.626, 2.665, 22.451], [6.589, 9.689, 20.322], [5.274, 8.009, 19.831], [4.081, 6.259, 20.042], [6.589, 6.147, 20.234], [6.878, 9.661, 22.468], [1.33, 6.147, 20.29], [9.154, 7.644, 18.103], [5.505, 2.66, 23.945], [5.459, 4.409, 21.986], [1.625, 6.166, 22.454], [2.741, 7.916, 22.17], [8.895, 4.384, 18.349], [7.99, 7.911, 22.181], [9.465, 7.912, 23.564], [5.08, 4.445, 19.91], [1.263, 7.932, 18.435], [5.461, 7.905, 21.985], [8.32, 2.659, 23.998], [9.467, 0.913, 23.563], [5.506, 6.158, 23.945], [2.573, 9.676, 18.683], [0.21, 4.415, 21.972], [5.288, 0.851, 19.869], [9.277, 6.15, 20.105], [4.057, 9.681, 20.122], [0.262, 2.665, 23.93], [2.598, 2.708, 18.653], [3.917, 0.899, 18.242], [4.208, 4.413, 23.566], [5.504, 9.662, 23.935], [2.593, 6.205, 18.608], [1.219, 4.423, 18.285], [2.743, 0.914, 22.168], [9.311, 2.625, 20.105], [4.208, 7.912, 23.566], [6.63, 8.016, 18.287], [6.584, 0.789, 18.186], [10.393, 0.912, 19.894], [2.739, 4.418, 22.17], [0.261, 6.164, 23.93], [7.99, 9.606, 18.142], [0.214, 0.919, 21.972], [4.21, 0.912, 23.565], [7.188, 2.901, 16.519], [1.337, 2.701, 20.306], [7.992, 0.912, 22.178], [7.795, 6.152, 18.533], [3.063, 2.665, 23.981], [3.062, 6.167, 23.985], [4.094, 2.636, 20.086], [0.15, 7.525, 16.188], [1.315, 0.929, 18.469], [5.146, 1.452, 16.24], [8.659, 9.515, 16.264], [2.902, 4.276, 10.835], [2.666, 6.416, 11.475], [3.801, 8.346, 15.69], [10.19, 5.045, 13.124], [7.634, 8.959, 14.101], [10.465, 5.552, 15.23], [0.558, 1.011, 16.263], [9.203, 1.099, 18.057], [0.773, 0.3, 13.804], [1.863, 5.332, 13.315], [9.303, 9.64, 19.74], [2.463, 2.385, 16.56], [6.298, 4.353, 18.29], [2.31, 4.452, 15.448], [2.152, 8.447, 14.049]]}, "structure_after_r2SCAN": {"cell_angstrom": [10.5, 10.5, 29.0], "elements": "O Si Si O O Si Si O O Si O O O O O O Si Si O O O O O Si O O O O O Si O O Si Si Si O O O O O Si O Si O O Si O Si O O O O O O Si Si Si O Si O Si O O O O O Si Si Si O O O O O O O Hf O O Hf Hf O Hf O Hf O O Hf O O O Hf O O Hf O Hf O O Hf O O O O Hf O O O Hf Hf O O O Hf O Hf O Hf O O O Hf O Hf O Hf O O O Hf O O Hf O O Hf O Hf O O O Hf O O O Pr O Pr O O Pr Pr Pr Pr O Pr O O O O O O Pr O", "tags": "01110110100100100000110011110000010110001101001101000110001101001101100012212112121121211212222111121122221221122221211121122112121112212211212211111111111111111111", "positions_angstrom": [[3.617, 1.126, 7.136], [0.724, 1.814, 12.979], [8.472, 1.304, 11.725], [8.447, 1.256, 10.1], [2.63, 7.328, 5.31], [6.277, 4.379, 16.29], [3.148, 2.718, 11.081], [6.095, 4.151, 5.546], [7.068, 7.077, 12.786], [1.507, 3.139, 5.932], [9.418, 0.23, 5.763], [9.728, 8.26, 10.143], [2.141, 4.634, 5.693], [0.182, 6.115, 5.755], [6.182, 2.962, 9.906], [10.441, 2.784, 5.6], [6.279, 2.517, 5.737], [1.749, 6.162, 6.086], [7.219, 9.412, 6.615], [8.988, 1.961, 7.686], [1.01, 9.338, 11.697], [4.88, 4.058, 15.55], [2.459, 2.173, 5.036], [8.832, 9.543, 6.716], [3.616, 4.483, 18.098], [1.764, 8.332, 9.608], [6.074, 6.371, 10.272], [0.454, 5.993, 10.71], [9.32, 8.074, 6.32], [2.61, 7.685, 8.405], [4.846, 8.746, 6.076], [6.202, 2.205, 7.336], [6.778, 5.261, 6.537], [6.993, 6.069, 11.554], [9.443, 6.507, 6.691], [0.337, 0.339, 9.7], [7.206, 2.195, 12.2], [1.699, 2.822, 7.527], [9.465, 6.393, 8.323], [7.808, 2.2, 5.285], [0.832, 9.195, 13.271], [4.312, 8.126, 10.952], [3.26, 8.761, 5.853], [8.513, 5.926, 10.902], [5.09, 1.649, 5.02], [9.194, 1.832, 6.061], [2.984, 1.786, 9.72], [0.518, 9.261, 10.179], [9.324, 9.931, 8.214], [6.448, 4.596, 12.043], [3.969, 6.852, 8.719], [2.619, 8.9, 7.33], [6.53, 4.688, 8.037], [9.869, 2.126, 12.108], [6.064, 3.108, 11.503], [3.077, 2.262, 8.163], [6.088, 8.315, 6.982], [6.265, 6.781, 6.492], [9.681, 6.627, 9.944], [2.046, 2.088, 12.128], [3.602, 1.123, 5.505], [4.592, 2.534, 11.891], [8.343, 5.433, 6.192], [1.749, 6.509, 7.693], [8.419, 10.416, 12.463], [10.016, 8.439, 13.811], [5.746, 3.326, 8.414], [9.436, 0.873, 8.902], [5.121, 7.544, 9.729], [5.972, 8.356, 8.615], [3.092, 10.142, 5.002], [4.138, 3.494, 8.263], [1.2, 9.705, 20.078], [0.102, 7.956, 21.702], [0.151, 9.707, 23.656], [5.499, 9.939, 15.072], [1.517, 9.706, 22.182], [7.049, 5.796, 16.215], [6.541, 2.654, 19.976], [6.766, 2.699, 22.2], [10.297, 7.891, 19.618], [5.354, 0.954, 21.712], [7.793, 2.672, 18.306], [2.029, 9.738, 16.358], [9.358, 4.45, 23.292], [0.563, 2.813, 14.241], [8.21, 9.703, 23.722], [10.31, 4.456, 19.558], [2.43, 6.531, 16.308], [7.877, 4.449, 21.913], [3.797, 8.095, 17.952], [6.766, 6.2, 22.2], [2.952, 9.704, 23.716], [8.212, 6.203, 23.722], [1.517, 2.705, 22.179], [6.505, 9.728, 20.055], [5.205, 8.05, 19.558], [4.005, 6.305, 19.791], [6.506, 6.175, 19.934], [6.769, 9.701, 22.196], [1.232, 6.173, 20.025], [9.101, 7.673, 17.807], [5.396, 2.699, 23.672], [5.35, 4.448, 21.714], [1.516, 6.206, 22.182], [2.632, 7.956, 21.898], [8.823, 4.429, 18.069], [7.88, 7.951, 21.908], [9.356, 7.952, 23.292], [5.01, 4.48, 19.635], [1.213, 7.964, 18.2], [5.352, 7.945, 21.713], [8.21, 2.699, 23.725], [9.358, 0.952, 23.291], [5.396, 6.197, 23.672], [2.492, 9.717, 18.45], [0.1, 4.454, 21.7], [5.216, 0.883, 19.605], [9.184, 6.194, 19.824], [3.973, 9.715, 19.883], [0.153, 2.705, 23.657], [2.535, 2.734, 18.407], [3.857, 0.905, 17.995], [4.099, 4.453, 23.294], [5.395, 9.701, 23.663], [2.531, 6.243, 18.377], [1.157, 4.454, 18.009], [2.634, 0.953, 21.896], [9.21, 2.678, 19.845], [4.099, 7.952, 23.294], [6.581, 8.074, 18.022], [6.528, 0.842, 17.927], [10.304, 0.97, 19.633], [2.63, 4.458, 21.898], [0.152, 6.203, 23.658], [7.933, 9.661, 17.866], [0.105, 0.959, 21.7], [4.1, 0.952, 23.292], [7.096, 2.932, 16.222], [1.236, 2.747, 20.038], [7.883, 0.952, 21.905], [7.722, 6.205, 18.235], [2.953, 2.704, 23.708], [2.953, 6.206, 23.713], [4.016, 2.664, 19.821], [0.179, 7.573, 15.958], [1.258, 0.967, 18.25], [5.062, 1.507, 16.018], [8.699, 9.611, 16.037], [3.011, 4.256, 10.752], [2.651, 6.377, 11.383], [3.729, 8.415, 15.514], [10.187, 4.962, 12.977], [7.578, 9.025, 13.979], [10.425, 5.551, 15.084], [0.459, 1.056, 16.065], [9.149, 1.174, 17.79], [0.757, 0.325, 13.71], [1.886, 5.281, 13.185], [9.223, 9.685, 19.451], [2.457, 2.372, 16.338], [6.22, 4.341, 18.009], [2.244, 4.474, 15.322], [2.107, 8.421, 13.867]]}, "notes_on_the_results": {"known_limit": "Where our DFT code holds a lanthanide's 4f shell in the core, it uses pslibrary's PAW files with an added f projector. That projector was set by agreement with VASP, so a repeat in VASP isn't wholly independent. "}, "run_times": ["melt and quench of 2 cells with the learned potential PET-MAD, 64 runs (164 atoms): 1,977 to 4,476 s each on 4 vCPUs (AMD EPYC, Intel Xeon).", "r²SCAN relaxation in our DFT code, 128 runs (164 atoms): 141 to 1,120 s each on 16 vCPUs (AMD EPYC, Intel Xeon).", "HSE06 single point in our DFT code, 4 runs (164 atoms): 504 to 854 s each on 16 vCPUs (AMD EPYC, Intel Xeon)."]}